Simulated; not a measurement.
{"material": "amorphous SiO₂/largely crystalline HfO₂ with an oxide layer of V, at 3.6×10¹⁴ cations/cm²", "family": "thinner and thicker dipole layers between amorphous silica and largely crystalline hafnia", "design": {"dopant": "V", "codopant": null, "share": 50, "cations": 4}, "added_cations_1e14_per_cm2": {"V": 3.63}, "method": "Learned potentials made this structure. NEP89 quenched the two films, and PET-MAD relaxed them, and then, with every mass set to 25 u, melted the middle of the stack at 5000 K, held it at 3200 K for 4.5 ps, cooled it to 1400 K in 9 ps and then to 100 K, and relaxed it. r²SCAN at 500 eV (PAW, Γ point, dipole correction) then relaxed it for up to 12 steps, towards 0.12 eV/Å. Atoms tagged 0 stayed where the potentials put them, and those tagged 2 moved as one body. The undoped stacks' and crystalline oxides' values were calculated beforehand in the DFT code, with the same PAW files. A threshold shift is the vacuum step of a blank, which is the same stack with a layer of HfO₂, less this stack's. The blank's layer has as many cations as this one. What HSE06 adds to the blank is taken from a blank with eight. No cell was tested for whether bonds still join the silica to the hafnia.", "check_against_measurements": "At this dose the method failed its check. With La, Al and Y, mean shifts from the blank were 0.165 V off, where predicting no shift gives 0.166, though the three came out in the measured order. From the stack with no layer, which wasn't the check's zero, they were 0.05 V off. The measured values were interpolated or scaled from other doses, and the other elements and quantities are unchecked at this one. No measured shift was compared for V.", "limits": "There is no silicon channel, gate metal or fixed charge, and the layer was put at the interface by hand. The potentials have no explicit long-range electrostatics. PET-MAD's energies favour large dipoles more than r²SCAN's do, so it probably exaggerates differences between layers. The slab's free faces can set its gap. The melt's height is fixed by an assumed volume for each oxide, which the added thickness mostly repeats.", "note": "This is one small glass. Its step scatters from glass to glass by 0.6 to 1.2 V, depending on the layer, so only the mean of many is a prediction. A state's shares are as the DFT code divides it among the atoms, and another division would give other shares.", "zero_of_the_shifts": "The blank only adds HfO₂ to HfO₂, which should shift nothing, yet its vacuum step lies 0.21 ± 0.05 V from that of the stack with no layer, for an unknown cause. So the zero of these shifts is unsure by about that much, and those from the blank were mostly more negative than the measured ones. This layer's mean shift is negative from the blank and positive from the stack with no layer, so the calculation doesn't show which way it moves a threshold.", "threshold_shift_of_all_cells_V": {"mean": -0.183, "standard_error": 0.064, "cells": 127, "mean_from_the_stack_with_no_layer": 0.032}, "r2SCAN": {"vacuum_step_hafnia_less_silica_eV": -1.302, "slab_gap_eV": 1.952, "highest_filled_state_shares": {"O": 0.96, "Si": 0.01, "Hf": 0.03, "V": 0.0}, "lowest_empty_state_shares": {"O": 0.21, "Si": 0.0, "Hf": 0.04, "V": 0.75}, "threshold_shift_V": 0.788, "largest_force_left_eV_per_angstrom": 0.116, "dopants": {"V": {"effective_coordination_number": 3.87, "oxygen_bond_angstrom": 1.716, "share_of_its_oxygens_on_Si": 0.31, "share_of_its_oxygens_on_Hf": 0.56}}, "Si_O_Si_bridges": 41, "oxygens_on_one_Si": 14, "O_O_bonds": 0}, "structure_from_the_learned_potentials": {"cell_angstrom": [10.5, 10.5, 28.0], "elements": "O O O Si O O Si O O Si Si Si O O Si Si O Si O Si O Si Si Si O O Si O Si O O O Si Si O O Si O O Si O O Si O O O O O O O O O O Si O Si Si O O Si O O O O O O O O Si O O O O Hf Hf O O O O O O O O Hf Hf O O Hf O O O Hf O O O O Hf Hf O O O O Hf O Hf O O O Hf O Hf Hf O O O O O Hf Hf Hf O O O Hf Hf O O Hf O Hf O O O Hf O Hf O O O O Hf O Hf O V O O O O V O O O O V O V O", "tags": "01101111001111000100001000001101110101111011110100001100111001111000101021211221222121121211111111222211122221221211122112212211122222112112221111111111111111", "positions_angstrom": [[9.99, 1.163, 5.248], [7.001, 1.221, 10.797], [9.471, 1.468, 14.286], [6.334, 0.602, 7.038], [10.361, 8.351, 9.226], [8.739, 2.68, 12.123], [8.177, 2.313, 10.676], [1.203, 7.805, 11.668], [8.33, 4.993, 7.741], [7.31, 4.896, 9.005], [0.07, 2.22, 9.204], [3.697, 7.573, 9.171], [7.08, 8.928, 10.376], [0.033, 3.796, 9.58], [10.016, 8.405, 7.629], [2.273, 7.023, 6.858], [2.165, 5.665, 5.96], [7.483, 7.459, 10.91], [5.89, 4.426, 8.324], [10.462, 2.546, 6.037], [2.137, 4.033, 8.03], [7.879, 7.685, 5.815], [1.959, 2.471, 11.279], [8.198, 4.75, 6.124], [9.816, 9.944, 7.128], [5.176, 10.099, 6.486], [4.969, 8.501, 6.708], [7.59, 0.715, 6.02], [4.043, 0.392, 12.094], [7.346, 6.335, 9.741], [8.616, 7.689, 7.252], [3.356, 1.814, 11.746], [9.902, 2.655, 13.253], [1.091, 7.682, 10.064], [2.608, 6.528, 8.383], [7.746, 3.674, 9.948], [9.007, 10.452, 5.803], [0.859, 2.472, 12.494], [2.332, 3.972, 10.712], [6.477, 10.384, 10.054], [2.849, 9.812, 12.239], [3.49, 7.952, 6.264], [4.7, 1.364, 15.079], [8.879, 7.572, 11.67], [9.27, 1.503, 9.796], [4.644, 0.58, 13.634], [8.546, 9.016, 5.051], [7.838, 9.578, 13.686], [6.987, 0.029, 8.403], [0.841, 7.789, 6.908], [8.214, 6.169, 5.281], [1.482, 3.083, 5.677], [4.98, 10.367, 10.834], [0.124, 9.174, 16.917], [6.249, 7.796, 5.97], [5.566, 3.624, 6.926], [1.447, 4.589, 9.468], [3.834, 0.935, 16.386], [1.375, 1.624, 9.986], [2.477, 4.132, 6.445], [10.492, 2.224, 7.62], [4.434, 2.977, 14.769], [2.467, 8.545, 9.613], [2.798, 7.85, 13.926], [4.37, 5.461, 13.361], [5.664, 2.043, 7.238], [4.088, 3.887, 6.297], [4.992, 8.235, 8.297], [1.857, 8.717, 12.834], [6.736, 4.058, 5.877], [0.93, 6.074, 9.882], [9.41, 3.754, 5.694], [3.58, 0.425, 20.935], [9.307, 0.801, 18.916], [2.168, 5.682, 21.42], [1.611, 9.116, 16.196], [2.6, 9.169, 19.284], [8.789, 2.183, 22.899], [8.791, 9.179, 22.901], [2.264, 5.845, 19.287], [1.053, 0.432, 21.134], [6.304, 3.934, 21.135], [0.731, 9.183, 22.946], [6.215, 5.385, 17.736], [10.085, 0.432, 22.527], [9.807, 4.02, 14.09], [0.541, 9.167, 13.618], [2.169, 9.182, 21.42], [4.686, 5.586, 19.013], [8.79, 5.684, 22.902], [10.072, 5.705, 19.107], [8.703, 4.982, 15.4], [10.01, 4.544, 16.908], [7.576, 3.832, 17.137], [5.145, 3.406, 17.893], [4.385, 9.047, 17.619], [3.776, 7.429, 18.832], [3.394, 3.955, 18.761], [8.832, 7.426, 20.942], [3.539, 9.18, 22.893], [8.833, 0.427, 20.944], [0.73, 2.183, 22.948], [8.184, 0.299, 15.17], [7.652, 2.253, 19.302], [9.241, 8.258, 13.497], [6.305, 0.434, 21.134], [3.579, 3.929, 20.937], [1.051, 3.932, 21.132], [4.832, 7.432, 22.522], [5.569, 4.511, 11.198], [7.42, 9.183, 21.427], [2.167, 2.183, 21.419], [8.321, 0.993, 17.176], [5.978, 2.182, 22.948], [10.386, 7.762, 17.717], [0.921, 6.574, 15.509], [5.954, 7.493, 18.376], [4.832, 0.431, 22.52], [10.085, 3.931, 22.526], [9.06, 3.974, 18.737], [2.758, 2.053, 19.178], [1.054, 7.431, 21.134], [6.306, 7.434, 21.136], [1.011, 5.742, 17.579], [4.832, 3.932, 22.521], [5.979, 5.682, 22.949], [6.305, 1.363, 15.556], [6.563, 2.034, 17.568], [5.593, 0.438, 18.498], [7.419, 2.183, 21.426], [3.537, 2.18, 22.89], [3.539, 5.683, 22.891], [0.732, 5.681, 22.946], [10.084, 7.431, 22.526], [2.2, 4.224, 17.27], [8.662, 7.198, 18.711], [3.581, 7.428, 20.935], [5.05, 5.472, 16.015], [7.78, 9.171, 19.088], [8.83, 3.93, 20.944], [7.42, 5.683, 21.428], [5.979, 9.184, 22.948], [3.501, 0.316, 18.421], [9.493, 9.367, 15.8], [6.181, 9.209, 17.898], [7.898, 6.415, 17.021], [8.854, 6.675, 14.51], [6.841, 4.403, 14.448], [2.894, 6.934, 16.995], [2.183, 7.617, 15.554], [7.544, 5.502, 19.35], [0.257, 10.311, 18.031], [4.184, 6.75, 10.458], [6.816, 9.308, 16.43], [5.188, 4.547, 14.617], [6.372, 6.967, 12.043], [5.042, 5.879, 11.755], [10.276, 2.452, 18.997]]}, "structure_after_r2SCAN": {"cell_angstrom": [10.5, 10.5, 28.0], "elements": "O O O Si O O Si O O Si Si Si O O Si Si O Si O Si O Si Si Si O O Si O Si O O O Si Si O O Si O O Si O O Si O O O O O O O O O O Si O Si Si O O Si O O O O O O O O Si O O O O Hf Hf O O O O O O O O Hf Hf O O Hf O O O Hf O O O O Hf Hf O O O O Hf O Hf O O O Hf O Hf Hf O O O O O Hf Hf Hf O O O Hf Hf O O Hf O Hf O O O Hf O Hf O O O O Hf O Hf O V O O O O V O O O O V O V O", "tags": "01101111001111000100001000001101110101111011110100001100111001111000101021211221222121121211111111222211122221221211122112212211122222112112221111111111111111", "positions_angstrom": [[9.99, 1.163, 5.248], [7.081, 1.208, 10.803], [9.65, 1.482, 14.199], [6.334, 0.602, 7.038], [10.338, 8.379, 9.222], [8.845, 2.689, 12.079], [8.246, 2.311, 10.653], [1.254, 7.824, 11.618], [8.33, 4.993, 7.741], [7.31, 4.896, 9.005], [0.131, 2.222, 9.194], [3.684, 7.605, 9.158], [7.2, 8.944, 10.352], [0.064, 3.79, 9.598], [10.016, 8.405, 7.629], [2.273, 7.023, 6.858], [2.165, 5.665, 5.96], [7.557, 7.463, 10.871], [5.89, 4.426, 8.324], [10.462, 2.546, 6.037], [2.137, 4.033, 8.03], [7.879, 7.685, 5.815], [2.084, 2.509, 11.19], [8.198, 4.75, 6.124], [9.816, 9.944, 7.128], [5.176, 10.099, 6.486], [4.969, 8.501, 6.708], [7.59, 0.715, 6.02], [4.134, 0.445, 11.961], [7.351, 6.344, 9.71], [8.616, 7.689, 7.252], [3.515, 1.895, 11.61], [10.057, 2.66, 13.154], [1.082, 7.697, 10.018], [2.608, 6.528, 8.383], [7.772, 3.66, 9.927], [9.007, 10.452, 5.803], [1.002, 2.441, 12.407], [2.386, 4.039, 10.672], [6.564, 10.383, 10.034], [2.89, 9.924, 12.042], [3.49, 7.952, 6.264], [4.874, 1.367, 14.924], [8.978, 7.498, 11.583], [9.349, 1.486, 9.799], [4.748, 0.579, 13.492], [8.546, 9.016, 5.051], [8.036, 9.566, 13.495], [6.987, 0.029, 8.403], [0.841, 7.789, 6.908], [8.214, 6.169, 5.281], [1.482, 3.083, 5.677], [5.054, 10.363, 10.728], [0.344, 9.15, 16.697], [6.249, 7.796, 5.97], [5.566, 3.624, 6.926], [1.454, 4.619, 9.451], [4.019, 0.935, 16.23], [1.487, 1.663, 9.904], [2.477, 4.132, 6.445], [10.492, 2.224, 7.62], [4.629, 2.983, 14.636], [2.438, 8.58, 9.536], [3.009, 7.945, 13.703], [4.446, 5.499, 13.323], [5.664, 2.043, 7.238], [4.088, 3.887, 6.297], [4.992, 8.235, 8.297], [1.983, 8.798, 12.693], [6.736, 4.058, 5.877], [0.889, 6.093, 9.837], [9.41, 3.754, 5.694], [3.838, 0.401, 20.725], [9.526, 0.773, 18.705], [2.425, 5.658, 21.21], [1.831, 9.089, 15.986], [2.824, 9.144, 19.084], [9.046, 2.159, 22.69], [9.048, 9.155, 22.691], [2.492, 5.828, 19.067], [1.31, 0.408, 20.925], [6.561, 3.91, 20.925], [0.988, 9.159, 22.737], [6.442, 5.371, 17.579], [10.342, 0.408, 22.317], [10.002, 4.048, 13.944], [0.708, 9.275, 13.512], [2.426, 9.158, 21.21], [4.908, 5.566, 18.832], [9.047, 5.66, 22.692], [10.332, 5.681, 18.89], [8.877, 4.994, 15.231], [10.227, 4.549, 16.694], [7.796, 3.818, 16.942], [5.374, 3.387, 17.721], [4.606, 9.039, 17.413], [4.001, 7.408, 18.623], [3.619, 3.938, 18.554], [9.09, 7.402, 20.733], [3.796, 9.156, 22.683], [9.09, 0.404, 20.734], [0.988, 2.159, 22.738], [8.352, 0.274, 14.989], [7.885, 2.232, 19.096], [9.459, 8.263, 13.352], [6.562, 0.41, 20.925], [3.837, 3.905, 20.727], [1.309, 3.908, 20.922], [5.09, 7.408, 22.312], [5.6, 4.612, 11.109], [7.678, 9.159, 21.218], [2.424, 2.159, 21.21], [8.516, 0.959, 16.983], [6.236, 2.158, 22.738], [10.623, 7.729, 17.483], [1.185, 6.565, 15.255], [6.162, 7.48, 18.206], [5.089, 0.407, 22.31], [10.342, 3.908, 22.316], [9.309, 3.957, 18.521], [2.987, 2.039, 18.988], [1.311, 7.407, 20.924], [6.563, 7.41, 20.927], [1.26, 5.716, 17.338], [5.09, 3.908, 22.311], [6.236, 5.658, 22.739], [6.484, 1.337, 15.37], [6.781, 2.021, 17.379], [5.82, 0.42, 18.303], [7.676, 2.159, 21.217], [3.795, 2.156, 22.681], [3.797, 5.659, 22.682], [0.99, 5.657, 22.737], [10.342, 7.407, 22.316], [2.443, 4.201, 17.045], [8.925, 7.179, 18.508], [3.839, 7.404, 20.726], [5.258, 5.474, 15.89], [8.016, 9.154, 18.869], [9.087, 3.906, 20.734], [7.677, 5.659, 21.219], [6.236, 9.16, 22.738], [3.725, 0.298, 18.241], [9.682, 9.348, 15.616], [6.4, 9.187, 17.703], [8.107, 6.416, 16.846], [9.096, 6.698, 14.394], [7.009, 4.439, 14.242], [3.135, 6.923, 16.78], [2.442, 7.609, 15.333], [7.8, 5.486, 19.152], [0.467, 10.271, 17.83], [4.157, 6.85, 10.49], [7.014, 9.264, 16.225], [5.362, 4.559, 14.487], [6.423, 7.027, 12.004], [5.079, 5.962, 11.724], [10.5, 2.421, 18.763]]}, "run_times": ["melt and quench of 2 cells with the learned potential PET-MAD, 64 runs (158 atoms): 4,164 to 5,514 s each on 4 vCPUs (AMD EPYC).", "r²SCAN relaxation, 128 runs (158 atoms): 107 to 878 s each on 16 vCPUs (AMD EPYC, Intel Xeon).", "HSE06 single point, 4 runs (158 atoms): 490 to 1,251 s each on 16 vCPUs (AMD EPYC, Intel Xeon)."]}